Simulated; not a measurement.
{"formula": "C10H14N8O2", "space_group": "P-1", "property": "spin–orbit splittings at the band edges", "method": {"name": "r²SCAN with spin–orbit coupling", "program": "dft", "known_error": "In our tests on 11 semiconductors with no atom heavier than tellurium, r²SCAN's split-off energies were typically 5% under the measured ones (in Carrier and Wei, arXiv:cond-mat/0403409), while its gaps are usually too narrow, and its spin splittings have had only one test against measurement (Sakano et al., arXiv:1205.3005)."}, "notes": ["The bands, and so the gap, were made self-consistent with spin–orbit coupling, with no atom moved.", "The crystal has an inversion, which with time reversal keeps every level twofold, so no band's spins are split.", "Coordinates of k are in the reciprocal axes of the conventional cell."], "caution": "The crystal's structure or ground state is in some doubt; see the notes after the results.", "structure": {"cell": {"a": 5.927, "b": 7.199, "c": 7.406, "alpha": 103.78, "beta": 107.81, "gamma": 97.53}, "sites": [["C", "2i", 0.0346, 0.1679, 0.257], ["C", "2i", 0.0564, 0.7375, 0.4052], ["C", "2i", 0.1152, 0.6767, 0.2223], ["C", "2i", 0.1824, 0.9148, 0.7306], ["C", "2i", 0.2045, 0.2976, 0.4298], ["H", "2i", 0.074, 0.1351, 0.1213], ["H", "2i", 0.3228, 0.0204, 0.8588], ["H", "2i", 0.3815, 0.3616, 0.431], ["H", "2i", 0.3398, 0.3901, 0.0325], ["H", "2i", 0.3755, 0.7282, 0.0998], ["H", "2i", 0.4338, 0.8819, 0.3398], ["H", "2i", 0.3984, 0.5621, 0.813], ["O", "2i", 0.4678, 0.3286, 0.0947], ["N", "2i", 0.0403, 0.4712, 0.9222], ["N", "2i", 0.1598, 0.3488, 0.5981], ["N", "2i", 0.228, 0.8708, 0.5611], ["N", "2i", 0.3239, 0.7708, 0.2201]], "relaxed_in": "r²SCAN+rVV10", "starting_structure": "a measured one from the Crystallography Open Database"}, "values": {"r²SCAN_gap_without_the_coupling_eV": 1.54, "r²SCAN_gap_with_the_coupling_eV": 1.54, "valence_top_at": "zone-boundary point k = (0, 0.5, −0.5)", "conduction_bottom_at": "zone-boundary point k = (0.5, −0.5, 0)", "valence_spin_splitting_meV": 0, "valence_spin_splitting_coefficient_α_eV_Å": 0, "conduction_spin_splitting_meV": 0, "conduction_spin_splitting_coefficient_α_eV_Å": 0}, "ground_state": {"method": "r²SCAN+rVV10", "program": "dft", "energy_above_hull_meV_per_atom": 188, "magnetic_order": "none"}, "notes_on_the_results": {"notes": ["Without the coupling, neither edge is a threefold level that lies clear of the other bands, so no split-off energy is given.", "The remaining notes are on the crystal's structure and ground state.", "Its volume ends 8% smaller than in the measured structure from which it began. The calculation leaves out thermal and zero-point expansion.", "In our tests on crystals of molecules, so narrow a gap in r²SCAN+rVV10 was typically 25 to 40% narrower than HSE06's, which may itself be too narrow."]}, "run_times": {"this_property": ["r²SCAN single point, 2 runs (34 atoms): 5 s (36 k-points) and 7 s (160 k-points) on 16 vCPUs (AMD EPYC).", "r²SCAN single point with band energies, 3 runs (34 atoms, 36 k-points): from 7 s (bands at 30 k-points) to 11 s (bands at 156 k-points) on 16 vCPUs (AMD EPYC), summing to 27 s.", "r²SCAN+SOC single point with band energies (34 atoms, 36 k-points, with a search for the band edges over many further k-points): 15 s on 16 vCPUs (AMD EPYC).", "Together these used 14 vCPU-minutes."]}}